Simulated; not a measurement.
{"formula": "BiInTaO6", "space_group": "P4_2nm", "property": "surface energy and work function", "of": {"face": "(1 0 0)", "termination": "O, with 2 O at 0.11 Å beneath it as cut"}, "method": {"name": "r²SCAN on a slab", "program": "dft", "known_error": "In our r²SCAN tests, work functions were 0.2 eV too low on average and up to 0.7 (37 faces of 16 crystals), and five elements' mean surface energies within 21% of measurement; compounds' are untested."}, "notes": ["The surface stress is rough: in our test on one face of a metal, it went from 0.8 to 1.9 N/m with the mesh and the thickness.", "The cut breaks 4.1 Bi–O (2.20 Å), 4.1 In–O (2.13 Å) and 4.1 Ta–O (2.00 Å) bonds per nm², for the two new faces together.", "The slab is bare and stoichiometric. A learned potential (PET-OMat) chose its cut and starting positions, from which r²SCAN relaxed it, with its middle held. A reconstruction may have been missed, and no other thickness was tried.", "The values leave out spin–orbit coupling."], "caution": "Some of these results are doubtful; see the notes after them.", "structure": {"cell": {"a": 4.886, "c": 9.988}, "sites": [["Bi", "2a", 0, 0, 0], ["In", "2a", 0, 0, 0.3275], ["Ta", "2a", 0, 0, 0.667], ["O", "4c", 0.1814, 0.1814, 0.5045], ["O", "4c", 0.1923, 0.1923, 0.8088], ["O", "4c", 0.2103, 0.2103, 0.1648]], "relaxed_in": "r²SCAN", "starting_structure": "a calculated one from the Alexandria database", "slab": {"atoms": 54, "thickness_A": 14.7, "surface_cell": {"a": 4.89, "b": 9.99, "gamma": 90.0}}}, "values": {"surface_energy_J_per_m2": 0.91, "work_function_eV": 7.12, "tensile_surface_stress_averaged_over_directions_N_per_m": 1.3, "outer_atoms_move_out_from_slab_middle_A": {"O": -0.05}}, "ground_state": {"method": "r²SCAN", "program": "dft", "energy_above_hull_meV_per_atom": 99, "magnetic_order": "none"}, "notes_on_the_results": {"notes": ["Relaxed in a learned potential, the crystal itself gains a little by distorting, which may have lowered this surface energy by up to 0.06 J/m².", "The remaining notes are on the crystal's structure and ground state.", "By the formula's charges, its Bi has a partly filled s shell, so in the real crystal those ions may split into two valences and open a gap. In our tests BaBiO₃, SrBiO₃ and BiO₂ were metals with one Bi site, but had gaps in lower forms with two."]}, "run_times": {"this_property": ["The learned potential PET-OMat, first guess at the structure, which DFT may not use (18 atoms): 6 s on 4 vCPUs (AMD EPYC).", "The learned potential PET-OMat, screening and relaxations of candidate slabs, 3 runs (at most 112 atoms): from 2.2 min (1 face) to 7.9 min (13 faces) on 16 vCPUs (AMD EPYC), summing to 12 min.", "r²SCAN relaxation in a fixed cell, 3 runs (cell with vacuum): from 50 s (54 atoms, 24 k-points, 8 steps) to 92 s (54 atoms, 32 k-points, 7 steps) on 16 vCPUs, summing to 3.3 min.", "r²SCAN single point, 6 runs: from 28 s (18 atoms, 1,008 k-points) to 2.5 min (54 atoms, 72 k-points, cell with vacuum) on 16 vCPUs, summing to 5.5 min.", "Together these used 5.7 vCPU-hours.", "These runs were for 3 cuts of its faces together."]}}